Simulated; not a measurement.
{"formula": "Sr6Zn2N", "space_group": "P2_1/c", "property": "Bader charges", "method": {"name": "r²SCAN, with Bader's analysis of the density", "program": "our DFT code", "known_error": "In our tests on over 100 crystals, our DFT code's and VASP's mean charges of an element differed by 0.01 e in the median, and by about 0.3 e at most, in perchlorates, where our DFT code's match a calculation with all the electrons."}, "notes": ["A Bader charge is not an oxidation state: in a salt it's usually smaller, and in an alloy it also counts how the atoms share the space.", "Our own script averages the atoms' charges, and gives any maximum of the density on a bond between two like atoms of a non-metal or metalloid to those atoms.", "Electrons between the atoms, as in an electride, count as an atom's unless the density has a maximum there.", "The remaining notes are on the crystal's structure and ground state.", "r²SCAN can give a metal moments that are too large, or that the real one lacks, and can choose the wrong order."], "structure": {"cell": {"a": 7.446, "b": 8.021, "c": 12.722, "beta": 123.44}, "sites": [["Sr", "4e", 0.1251, 0.0259, 0.2331], ["Sr", "4e", 0.2158, 0.718, 0.0523], ["Sr", "4e", 0.3388, 0.1724, 0.0499], ["Zn", "4e", 0.2848, 0.087, 0.7502], ["N", "2a", 0, 0, 0]], "relaxed_in": "r²SCAN", "starting_structure": "a calculated one from the Alexandria database"}, "values": {"mean_charges_e": {"Sr": 1.13, "Zn": -2.37, "N": -2.07}, "mean_basin_volumes_Å3": {"Sr": 27.7, "Zn": 64.3, "N": 22.5}}, "ground_state": {"method": "r²SCAN", "program": "our DFT code", "energy_above_hull_meV_per_atom": 14, "magnetic_order": "antiferromagnetic"}, "run_times": {"this_property": ["Our DFT code, r²SCAN single point with Bader charges (36 atoms, 72 k-points, spin-polarised): 23 min on 16 vCPUs (AMD EPYC).", "Our DFT code, r²SCAN single point with Bader charges (36 atoms, 72 k-points, spin-polarised): 9.7 min on 32 vCPUs (AMD EPYC).", "Our DFT code, r²SCAN single point with Bader charges, with its SCF unconverged (36 atoms, 72 k-points, spin-polarised): 9.2 min on 16 vCPUs (AMD EPYC).", "Together these used 14 vCPU-hours."]}}